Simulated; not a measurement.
{"formula": "Na2LiBr3", "space_group": "C2/m", "property": "effective masses", "method": {"name": "r²SCAN+rVV10 without spin–orbit coupling or phonons, as the bare bands' conductivity masses, averaged over each edge's carriers at 300 K", "program": "The DFT code and BoltzTraP2 26.3.1", "known_error": "In our tests against HSE06 with spin–orbit coupling, r²SCAN's mean masses were 8% off for the electrons of 12 semiconductors and 13% off for the holes of nine, which were mostly too light."}, "notes": ["A carrier's mass is the harmonic mean over directions.", "The distance to the next band is the least at one k-point, among the states within 0.1 eV of the edge.", "The remaining notes are on the crystal's structure and ground state.", "The gap of a halide in r²SCAN+rVV10 is typically 25 to 35% too narrow, by our tests."], "values": {"electron_mass_mₑ": 0.34, "electron_density_of_states_mass_mₑ": 0.34, "effective_density_of_conduction_states_at_300_K_per_cm3": 4.9e+18, "conduction_bottom_at": "Γ", "distance_to_the_next_conduction_band_eV": 1.36, "hole_mass_mₑ": 2.2, "hole_masses_by_direction_mₑ": {"at 7° from the normal to the bc plane": 2.1, "along b": 2.2, "at 7° from c": 2.2}, "hole_density_of_states_mass_mₑ": 6.3, "effective_density_of_valence_states_at_300_K_per_cm3": 4e+20, "valence_top_at": "Γ", "distance_to_the_next_valence_band_eV": 0.0}, "structure": {"cell": {"a": 7.038, "b": 12.196, "c": 7.058, "beta": 109.42}, "sites": [["Na", "2a", 0, 0, 0], ["Na", "2d", 0, 0.5, 0.5], ["Na", "4g", 0, 0.3358, 0], ["Li", "4h", 0, 0.1685, 0.5], ["Br", "4i", 0.2351, 0, 0.738], ["Br", "8j", 0.2484, 0.1723, 0.2634]], "relaxed_in": "r²SCAN+rVV10", "starting_structure": "a calculated one from the Alexandria database"}, "ground_state": {"method": "r²SCAN+rVV10", "program": "dft", "energy_above_hull_meV_per_atom": 11, "magnetic_order": "none"}, "notes_on_the_results": {"notes": ["Two bands meet at the valence top, to within 5 meV."]}, "run_times": {"this_property": ["r²SCAN+rVV10 single point with band energies, 6 runs (12 atoms, 36 k-points): from 7 s (bands at 89 k-points) to 13 s (bands at 320 k-points) on 16 vCPUs (Intel Xeon), summing to 58 s.", "BoltzTraP2, band interpolation and Boltzmann transport (12 atoms, 7 bands, 679 irreducible k-points): 29 s on 4 vCPUs (Intel Xeon).", "Together these used 17 vCPU-minutes."]}}